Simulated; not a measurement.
{"formula": "Y2Fe3Sn5", "space_group": "C2/m", "property": "altermagnetism and spin splitting", "method": {"name": "r²SCAN", "program": "dft", "known_error": "Its classing of a given order agreed with a second analysis for all 137 antiferromagnets in our tests, so it is as sure as the calculated order and structure."}, "notes": ["These values belong to the calculated collinear order, which may well not be the real one, and another order would have others.", "The values leave out spin–orbit coupling.", "The remaining notes are on the crystal's structure and ground state.", "r²SCAN puts the magnetic metals Cr, Fe and Co too low in energy beside many of their compounds, so one that has been made can seem unstable, most of all where that element is among its competing phases.", "r²SCAN can give a metal moments that are too large, or that the real one lacks, and can choose the wrong order."], "structure": {"cell": {"a": 16.653, "b": 6.159, "c": 10.366, "beta": 127.34}, "sites": [["Y", "4i", 0.1496, 0, 0.8871], ["Y", "4i", 0.3429, 0, 0.5706], ["Fe", "4g", 0, 0.2019, 0], ["Fe", "4i", 0.1486, 0, 0.5768], ["Fe", "4i", 0.3544, 0, 0.2681], ["Sn", "4h", 0, 0.2518, 0.5], ["Sn", "4i", 0.0877, 0, 0.2872], ["Sn", "4i", 0.4278, 0, 0.1124], ["Sn", "8j", 0.2083, 0.2494, 0.2057]], "relaxed_in": "r²SCAN", "starting_structure": "a guess, made by putting other elements into a known structure and scaling its cell"}, "values": {"is_altermagnet": false, "largest_spin_moment_within_a_sphere_μB": 2.67, "best_other_order_less_best_altermagnet_meV_per_magnetic_atom": -56}, "ground_state": {"method": "r²SCAN", "program": "dft", "energy_above_hull_meV_per_atom": 213, "magnetic_order": "antiferromagnetic"}, "notes_on_the_results": {"notes": ["In the calculated order, spins are parallel out to 3.67 Å, and opposed in all of the Fe2–Fe2 pairs at 4.18 Å and in all of the Fe3–Fe3 pairs at 4.28 Å. An element's sites are numbered as they come in the structure. The real crystal's pattern can be another.", "It isn't an altermagnet, since a translation takes one spin's atoms to the other's, which makes the two spins' bands the same at every k-point. Of the orders that were searched, the best altermagnet lies 56 meV per Fe higher. That compares the best order of each sort on the structure and k-points of the search's rougher runs, and so leaves out what each gains by relaxing.", "The remaining notes are on the crystal's structure and ground state.", "The crystal's relaxation began in space group Ibam with 20 atoms in the primitive cell, and didn't keep that symmetry."]}}